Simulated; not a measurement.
{"formula": "Rb2AuF4", "space_group": "P4/mmm", "property": "magnetic ground state among collinear orders", "method": {"name": "r²SCAN", "program": "dft", "known_error": "On insulators without a U in our tests, it told rightly whether a magnet has a net moment or is an antiferromagnet in 124 of 135, missed measured ordered moments by 0.4 μB on average, and gave an order to 9 of 22 that really have none. Its competing phases and elements may have used any of our builds. Put on one zero, their energies agreed within 0.13 meV per atom in nine of ten, but about one magnetic run in fifty ended in another state."}, "notes": ["The moments are spins alone, and a site's is that within a sphere whose radius is about 0.4 of its atom's shortest bond.", "The values with spin–orbit coupling rest on a further run, with no atom moved and the spins started along c. All the others leave it out."], "caution": "Some of these results are doubtful; see the notes after them.", "structure": {"cell": {"a": 6.486, "c": 3.595}, "sites": [["Rb", "2e", 0, 0.5, 0.5], ["Au", "1a", 0, 0, 0], ["F", "4j", 0.2278, 0.2278, 0]], "relaxed_in": "r²SCAN", "starting_structure": "a calculated one from the Alexandria database"}, "values": {"magnetic_order": "antiferromagnetic", "kind_of_order_is_decided_in_this_method": true, "net_moment_μB_per_formula_unit": 0.0, "site_moments_μB": {"Au": [0.55, -0.55], "F": [0.11, -0.11]}, "with_spin_orbit": {"sizes_of_spin_moments_μB": {"Au": 0.54}}, "without_it_on_the_same_k_points": {"sizes_of_spin_moments_μB": {"Au": 0.55}}, "list_of_orders": [{"order": "the ground state's order (spins opposed in all of the Au–Au pairs at 3.59 Å and all at 6.49 Å)", "energy_meV_per_magnetic_atom": -2.9}, {"order": "spins opposed in half of the Au–Au pairs at 3.59 Å and all at 6.49 Å", "energy_meV_per_magnetic_atom": -2.4}, {"order": "spins opposed in all of the Au–Au pairs at 3.59 Å and half at 6.49 Å", "energy_meV_per_magnetic_atom": -2.0}, {"order": "spins opposed in none of the Au–Au pairs at 3.59 Å and all at 6.49 Å", "energy_meV_per_magnetic_atom": -1.9}, {"order": "parallel spins", "energy_meV_per_magnetic_atom": 0}]}, "ground_state": {"method": "r²SCAN", "program": "dft", "energy_above_hull_meV_per_atom": 49}, "notes_on_the_results": {"notes": ["By their coarse meshes of k-points, the list's energies can be several meV off.", "Spins are opposed in all of the Au–Au pairs at 3.59 Å. The spins form alternating (111) layers, 2.8 Å apart.", "This is the lowest state found from nine collinear starts. The list's distances and energies, per Au, are from rougher runs with fewer k-points, on the structure relaxed from parallel spins. With the full k-points, and relaxed only where that promised a gain, this state lies 2.9 meV per Au below parallel spins. Relaxing this order promised next to no gain, so its structure is the one to which the parallel start relaxed. The list leaves out further states, from −1.0 up.", "Without a U, the gap in r²SCAN of a compound with moments on an open d shell can be several times too narrow."]}}